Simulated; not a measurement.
{"formula": "In(SeO3)F", "space_group": "P2_1/m", "property": "spin–orbit splittings at the band edges", "method": {"name": "r²SCAN with spin–orbit coupling", "program": "dft", "known_error": "In our tests on 11 semiconductors with no atom heavier than tellurium, r²SCAN's split-off energies were typically 5% under the measured ones (in Carrier and Wei, arXiv:cond-mat/0403409), while its gaps are usually too narrow, and its spin splittings have had only one test against measurement (Sakano et al., arXiv:1205.3005)."}, "notes": ["The bands, and so the gap, were made self-consistent with spin–orbit coupling, with no atom moved.", "The crystal has an inversion, which with time reversal keeps every level twofold, so no band's spins are split.", "Coordinates of k are in the reciprocal axes of the conventional cell.", "The remaining notes are on the crystal's structure and ground state.", "The gap in r²SCAN is typically 20 to 30% too narrow, by our tests."], "structure": {"cell": {"a": 4.235, "b": 6.757, "c": 6.336, "beta": 95.54}, "sites": [["In", "2e", 0.0451, 0.25, 0.1266], ["Se", "2e", 0.8296, 0.25, 0.637], ["O", "2e", 0.1155, 0.25, 0.4714], ["O", "4f", 0.0421, 0.5722, 0.1787], ["F", "2e", 0.5433, 0.25, 0.1364]], "relaxed_in": "r²SCAN", "starting_structure": "a calculated one, made by putting other elements into a structure from the Materials Project or the Crystallography Open Database and relaxing it with the learned potential PET-OMat"}, "values": {"r²SCAN_gap_without_the_coupling_eV": 3.54, "r²SCAN_gap_with_the_coupling_eV": 3.54, "valence_top_at": "near k = (0.5, 0.24, −0.49)", "conduction_bottom_at": "Γ", "valence_spin_splitting_meV": 0, "valence_spin_splitting_coefficient_α_eV_Å": 0, "conduction_spin_splitting_meV": 0, "conduction_spin_splitting_coefficient_α_eV_Å": 0}, "ground_state": {"method": "r²SCAN", "program": "dft", "energy_above_hull_meV_per_atom": 10, "magnetic_order": "none"}, "notes_on_the_results": {"notes": ["Without the coupling, neither edge is a threefold level that lies clear of the other bands, so no split-off energy is given.", "The remaining notes are on the crystal's structure and ground state.", "The crystal lies 10 meV per atom above another structure of this formula, one from OQMD in space group P-1."]}, "run_times": {"this_property": ["r²SCAN+SOC single point with band energies (12 atoms, 48 k-points, with a search for the band edges over many further k-points): 14 s on 16 vCPUs (AMD EPYC)."]}}